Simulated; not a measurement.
{"formula": "K4Sr2TiP4", "space_group": "Cc", "property": "orbital make-up of the electronic states", "method": {"name": "r²SCAN+rVV10, with Löwdin's projections of the states", "program": "our DFT code", "known_error": "In our tests on 61 crystals, our DFT code and VASP agreed within 0.05 eV on a centre and 1 point on a share nine times in ten, but another choice of orbitals often changes a share by 10 to 60% of itself, and typically moves a centre by 0.1 eV, or by 0.3 for an early metal's d and 0.7 for a metal's p."}, "notes": ["Our DFT code projects the states on free atoms' orbitals, made orthogonal by Löwdin's method, and our own script averages over energy, so counts and shares are approximate.", "A shell's centre is the mean energy of the middle 80% of its filled states, over all its element's atoms, and its marks are the means around their 10% and 90% points. Its count includes its share of the bonds, so a formally empty shell has one too.", "Energies are from the valence-band top, and states are counted down to −17 eV. A shell may have gaps between its marks, so its centre is a mean and needn't be a level. Weight in a distant band can pull a mark far out, and the centre too.", "The shares of the highest filled and the lowest empty state are means over any states that are degenerate with them. Those within 0.3 eV can differ, since a flatter band nearby can outweigh that state.", "The empty d shell of Sr is projected on for the shares, and not for the counts.", "The d shell of Sr is wide enough to take in part of the neighbours' states, so its weight in the filled states can be too high.", "The remaining notes are on the crystal's structure and ground state.", "The gap in r²SCAN+rVV10 is typically 20 to 30% too narrow, by our tests."], "caution": "Some of these results are doubtful; see the notes after them.", "structure": {"cell": {"a": 10.043, "b": 17.221, "c": 7.552, "beta": 93.63}, "sites": [["K", "4a", 0, 0.0698, 0], ["K", "4a", 0.0171, 0.2649, 0.852], ["K", "4a", 0.0995, 0.4277, 0.5712], ["K", "4a", 0.3032, 0.3573, 0.0413], ["Sr", "4a", 0.1041, 0.233, 0.3437], ["Sr", "4a", 0.3084, 0.0267, 0.358], ["Ti", "4a", 0.3056, 0.1649, 0.7456], ["P", "4a", 0.003, 0.4021, 0.1626], ["P", "4a", 0.1158, 0.0972, 0.6112], ["P", "4a", 0.294, 0.157, 0.0649], ["P", "4a", 0.3123, 0.295, 0.6409]], "relaxed_in": "r²SCAN+rVV10", "starting_structure": "a calculated one from the Open Quantum Materials Database"}, "values": {"filled_shells": {"K 3p": {"electrons_per_atom": 6.0, "centre_eV": -14.2, "lower_mark_eV": -14.5, "upper_mark_eV": -13.9}, "Ti 3d": {"electrons_per_atom": 2.8, "centre_eV": -1.18, "lower_mark_eV": null, "upper_mark_eV": -0.8}, "P 3p": {"electrons_per_atom": 4.6, "centre_eV": -1.0, "lower_mark_eV": -1.9, "upper_mark_eV": -0.2}}, "shares_within_0.3_eV_of_the_valence_band_top_percent": {"P 3p": 84, "Sr 4d": 8, "Ti 3d": 1, "the rest": 6}, "shares_within_0.3_eV_of_the_conduction_band_bottom_percent": {"Ti 3d": 30, "Sr 4d": 15, "P 3p": 5, "the rest": 49}, "shares_of_the_highest_filled_state_percent": {"P 3p": 89, "Sr 4d": 6, "Ti 3d": 1, "the rest": 4}, "shares_of_the_lowest_empty_state_percent": {"Ti 3d": 29, "Sr 4d": 4, "P 3p": 3, "the rest": 64}}, "ground_state": {"method": "r²SCAN+rVV10", "program": "our DFT code", "energy_above_hull_meV_per_atom": 0, "magnetic_order": "none"}, "notes_on_the_results": {"notes": ["Part of Ti 3d lies far down, among the s bands, which pull its lower mark down to −4.1 eV, so that isn't given as a value.", "The highest energy at which K 3p holds most of the states is −13.86 eV, and the next band begins 4.70 eV above that.", "The rest of the states lies in shells that aren't named, such as most elements' outer s, or in no orbital, as between the atoms. At the conduction-band bottom it is so large that the named shells are a poor description. Most metals' empty p shells aren't projected on, so their neighbours' counts and shares take in part of that weight."]}, "run_times": {"this_property": ["Our DFT code, r²SCAN+rVV10 single point with density of states, 2 runs (22 atoms, 36 k-points, 392-point k-mesh for the density of states): 1.8 to 2.9 min each on 16 vCPUs (AMD EPYC).", "Of these, the runs added for the analysis of the shells (methods run: r²SCAN+rVV10) used 28 vCPU-minutes.", "Of these, the runs added for the analysis of the band edges (methods run: r²SCAN+rVV10) used 46 vCPU-minutes.", "A calculation may also rest on runs that weren't added for it."]}}